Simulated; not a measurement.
{"formula": "Li4ZrF8", "space_group": "Pnma", "property": "band gap under pressure", "method": {"name": "r²SCAN, from cells of slightly less and more volume with the shape and atoms relaxed, at 0 K", "program": "dft", "known_error": "In our tests of r²SCAN on nine mostly stiff crystals without moments, the gap's dE/d ln V was on average 1.0 eV from the measured one and its dE/dP 7 meV per GPa, though a soft crystal's error per GPa can be many times that."}, "notes": ["The remaining notes are on the crystal's structure and ground state.", "The gap of a halide in r²SCAN is typically 25 to 35% too narrow, by our tests."], "structure": {"cell": {"a": 9.507, "b": 9.574, "c": 5.63}, "sites": [["Li", "8d", 0.1031, 0.0805, 0.1293], ["Li", "8d", 0.13, 0.058, 0.619], ["Zr", "4c", 0.3647, 0.25, 0.8712], ["F", "4c", 0.2101, 0.25, 0.1224], ["F", "4c", 0.2106, 0.25, 0.6209], ["F", "8d", 0.0203, 0.616, 0.1451], ["F", "8d", 0.0224, 0.6204, 0.6041], ["F", "8d", 0.2361, 0.5359, 0.3738]], "relaxed_in": "r²SCAN", "starting_structure": "a measured one from the Crystallography Open Database"}, "values": {"gap_slope_with_pressure_meV_per_GPa": 27.4, "gap_slope_with_log_volume_eV": -1.86, "least_direct_gap_slope_with_log_volume_eV": -1.86, "hydrostatic_bulk_modulus_GPa": 67.7}, "ground_state": {"method": "r²SCAN", "program": "dft", "energy_above_hull_meV_per_atom": 0, "band_gap_eV": 6.95, "magnetic_order": "none"}, "notes_on_the_results": {"notes": ["With 2% less and more volume (steps of 0.02 in ln V), and the shape and atoms relaxed, the pressure changes by +1.42 and −1.29 GPa, which is a bulk modulus of 67.7 GPa. Each 1% of volume changes a by 0.32%, b by 0.23% and c by 0.45%.", "The r²SCAN gap changes by +37 meV when squeezed and by −37 meV when stretched, so dE/d ln V is −1.86 eV and dE/dP is 27.4 meV per GPa.", "The gap stays direct, so the least direct gap has nearly the same slope."]}, "run_times": {"this_property": ["r²SCAN relaxation in a fixed cell, 6 runs (52 atoms, 72 k-points): from 16 s (2 steps) to 54 s (4 steps) on 16 vCPUs (Intel Xeon), summing to 4.0 min.", "r²SCAN single point with band energies, 3 runs (52 atoms): from 25 s (16 k-points, bands at 68 k-points) to 69 s (24 k-points, bands at 64 k-points) on 16 vCPUs (Intel Xeon), summing to 2.3 min.", "Together these used 1.7 vCPU-hours."]}}